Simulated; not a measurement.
{"material": "Hf3Au2Al", "space_group": "Fd-3m (227)", "method": "Plane-wave PAW DFT in our DFT code, on a perfect, fully ordered crystal, which may really be disordered, or stable only at another pressure or temperature. The main method, r²SCAN, relaxed it at 0 K within its space group, and searched its primitive cell for a lower electronic or magnetic state. Its Fermi surface is in r²SCAN, PBEsol, LAK (the meta-GGA of Lebeda, Aschebrock and Kümmel), HSE06 and r²SCAN with spin–orbit coupling, all from that structure and any moments, with no further search. Spin–orbit coupling is left out unless it's named. The interpolated bands were cut into sheets at a row of energies, for a thermal mean at 295 K, and Chambers's formula was summed over the electrons' semiclassical orbits on them, without magnetic breakdown. Except in any section on phonons, the scattering isn't calculated. Every state is assumed to have either the same mean free path λ or the same relaxation time, whose size then cancels from the weak-field Hall coefficient. In r²SCAN, PBEsol, LAK, HSE06 and r²SCAN with spin–orbit coupling the sheets are the program's coarser ones, since the run with the usual ones failed. The Hall tensors for assumed scattering in r²SCAN, PBEsol, LAK, HSE06 and r²SCAN with spin–orbit coupling, at 295 K, and any bands' parts of them, come instead from further runs, in which our own code summed the weak-field limit of Chambers's formula over the sheets' triangles, with no orbits. Those sheets were cut at the usual accuracy. In r²SCAN, LAK, HSE06 and r²SCAN with spin–orbit coupling that sum took a denser row of energies, since its terms change sharply with energy.", "definitions": "The Hall tensor R is that of E = (R B) × J, and is negative for electrons. Its mean is a third of its trace. The Hall density is 1/|eR|, from that mean, and counts the carriers only for a single round pocket. ρλ is the resistivity times an equal path, and its mean is that of the mean conductivity. The Hall mobility is the size of the mean R over the mean resistivity, so in an anisotropic metal it mixes directions. It's left out where the anisotropy is extreme, or puts it above the mobility for every choice of axes. The ballistic conductance is per area of the named plane. x lies along a, y in the plane of a and b, and z at right angles to both.", "tests": "Our tests, as shares of a Hall tensor's largest component (or of 0.5e-10 m³/C, if that is more), for assumed scattering: in the main method, finer meshes and sheets moved about 4,000 metals' tensors at 0 K by a median 0.3%, about one in 100 by over 10%, and the worst by 56%. Our own sum over the triangles stands in for the orbits where the usual sheets failed, where ρλ differs over tenfold between directions, or where the tensors at 0 and 295 K lie very far apart. In PBEsol, VASP with BoltzTraP2 repeated 131 cells of up to 8 atoms within a median 2.5% for equal paths and 5% for equal times, though a tenth were over about 20% off, and the worst 73%. The finer settings moved the mean transverse magnetoresistance at 100 T nm by a median 0.3% of itself and up to 20%, where it's over 0.001%. HSE06's k-mesh is twice as coarse as the others', and neither it nor the phonons' meshes were tested.", "lab_check": "Our Hall coefficients missed their lab check, which was fixed beforehand for equal paths. In 15 nonmagnetic compounds at room temperature, two of them silicides and none an aluminide, the main method's differed from the measured ones by a median 59%, with one sign wrong, and 5 of 14 elements' signs were wrong too. For equal times the compounds' differed by 57%, with no sign wrong. With the phonons' own scattering they differed by 39%, with no sign wrong, in the 14 that gave a value. Most of the measurements are of films or were read off figures, and three doubtful ones were left out. Other studies of three of our worst misses, which we looked for only afterwards, differ from those used by up to tenfold and lie nearer to ours, so these figures may overstate our errors up to twofold.", "doubts": ["Some of these results are doubtful; see the notes after them."], "with_the_phonons'_scattering": "Its phonons weren't calculated, so its stability is unchecked too.", "Hall_coefficient_at_295_K_for_assumed_scattering_1e-10_m3_C": {"r²SCAN": {"equal_mean_free_paths": 2.13, "equal_relaxation_times": 5.7}, "PBEsol": {"equal_mean_free_paths": 5.62, "equal_relaxation_times": 11.5}, "LAK": {"equal_mean_free_paths": -0.767, "equal_relaxation_times": 1.26}, "HSE06": {"equal_mean_free_paths": -0.206, "equal_relaxation_times": 1.5}, "r²SCAN with spin–orbit coupling": {"equal_mean_free_paths": 0.207, "equal_relaxation_times": 5.46}}, "its_mean_for_equal_paths": {"sign": "The methods disagree on its sign.", "range_across_methods_1e-10_m3_C": 6.39, "as_percent_of_their_mean_size": 360.0, "equal_times_give_the_opposite_sign_in": ["LAK", "HSE06"]}, "from_that_mean": {"r²SCAN": {"sign": "as of holes", "Hall_density_1e22_per_cm3": 2.93, "Hall_density_per_atom": 0.559, "Hall_mobility_for_each_nm_of_path_cm2_V_s": 0.702}, "PBEsol": {"sign": "as of holes", "Hall_density_1e22_per_cm3": 1.11, "Hall_density_per_atom": 0.212, "Hall_mobility_for_each_nm_of_path_cm2_V_s": 1.84}, "r²SCAN with spin–orbit coupling": {"sign": "as of holes", "Hall_density_1e22_per_cm3": 30.1, "Hall_density_per_atom": 5.75, "Hall_mobility_for_each_nm_of_path_cm2_V_s": 0.0591}}, "by_band_in_r²SCAN_for_equal_paths": {"about": "The bands near the Fermi level, upwards in energy, but for those with next to no part. Two that a screw axis sticks together on a face of the zone count as one.", "bands": [{"percent_of_the_conductivity": 0.0, "part_of_the_mean_Hall_coefficient_1e-10_m3_C": 0.007}, {"percent_of_the_conductivity": 0.1, "part_of_the_mean_Hall_coefficient_1e-10_m3_C": 0.042}, {"percent_of_the_conductivity": 4.5, "part_of_the_mean_Hall_coefficient_1e-10_m3_C": 3.03}, {"percent_of_the_conductivity": 42.5, "part_of_the_mean_Hall_coefficient_1e-10_m3_C": 16.8}, {"percent_of_the_conductivity": 51.3, "part_of_the_mean_Hall_coefficient_1e-10_m3_C": -16.5}, {"percent_of_the_conductivity": 1.4, "part_of_the_mean_Hall_coefficient_1e-10_m3_C": -1.02}, {"percent_of_the_conductivity": 0.2, "part_of_the_mean_Hall_coefficient_1e-10_m3_C": -0.126}, {"percent_of_the_conductivity": 0.0, "part_of_the_mean_Hall_coefficient_1e-10_m3_C": -0.025}]}, "magnetoresistance": {"about": "The rise of the resistivity in a field, in % and to no finer than 0.001, for equal paths. It depends only on the field times the path. A mean is over fields and currents along x, y and z. These values have no lab check.", "transverse_mean": {"r²SCAN": {"100 T nm": 6.6, "1000 T nm": 130.0}, "PBEsol": {"100 T nm": 6.3, "1000 T nm": 120.0}, "LAK": {"100 T nm": 7.3, "1000 T nm": 150.0}, "HSE06": {"100 T nm": 6.6, "1000 T nm": 150.0}, "r²SCAN with spin–orbit coupling": {"100 T nm": 5.7, "1000 T nm": 130.0}}, "longitudinal_mean": {"r²SCAN": {"100 T nm": 3.1, "1000 T nm": 29.0}, "PBEsol": {"100 T nm": 3.2, "1000 T nm": 32.0}, "LAK": {"100 T nm": 3.3, "1000 T nm": 30.0}, "HSE06": {"100 T nm": 2.8, "1000 T nm": 25.0}, "r²SCAN with spin–orbit coupling": {"100 T nm": 2.5, "1000 T nm": 25.0}}}, "Fermi_surface": {"r²SCAN": {"rho_lambda_1e-16_ohm_m2": 30.4, "mean_speed_1e5_m_s": 2.46, "ballistic_conductance_1e15_S_m2": {"(001)": 0.247, "(110)": 0.246, "(111)": 0.246}}, "PBEsol": {"rho_lambda_1e-16_ohm_m2": 30.6, "mean_speed_1e5_m_s": 2.31, "ballistic_conductance_1e15_S_m2": {"(001)": 0.247, "(110)": 0.243, "(111)": 0.245}}, "LAK": {"rho_lambda_1e-16_ohm_m2": 27.8, "mean_speed_1e5_m_s": 2.48, "ballistic_conductance_1e15_S_m2": {"(001)": 0.268, "(110)": 0.271, "(111)": 0.269}}, "HSE06": {"rho_lambda_1e-16_ohm_m2": 31.3, "mean_speed_1e5_m_s": 2.85, "ballistic_conductance_1e15_S_m2": {"(001)": 0.24, "(110)": 0.24, "(111)": 0.239}}, "r²SCAN with spin–orbit coupling": {"rho_lambda_1e-16_ohm_m2": 35.1, "mean_speed_1e5_m_s": 2.1, "ballistic_conductance_1e15_S_m2": {"(001)": 0.213, "(110)": 0.214, "(111)": 0.212}}}, "at_0_K": {"Hall_coefficient_1e-10_m3_C": {"r²SCAN": {"equal_mean_free_paths": 0.526, "equal_relaxation_times": 1.45}}, "largest_change_of_a_component_with_finer_meshes_and_sheets_in_r²SCAN": {"equal_mean_free_paths": {"1e-10_m3_C": 0.003, "percent_of_the_largest_component": 0.6}, "equal_relaxation_times": {"1e-10_m3_C": 0.014, "percent_of_the_largest_component": 1.0}}}, "copper_calculated_likewise": {"Hall_coefficient_at_295_K_1e-10_m3_C": {"with_the_phonons'_scattering": {"r²SCAN": -0.399, "PBEsol": -0.389, "RPBE": -0.477}, "equal_mean_free_paths": {"r²SCAN": -0.357, "PBEsol": -0.358, "LAK": -0.35, "HSE06": -0.375}, "equal_relaxation_times": {"r²SCAN": -0.452, "PBEsol": -0.453, "LAK": -0.444, "HSE06": -0.472}}, "transverse_magnetoresistance_at_100_T_nm_percent": {"r²SCAN": 0.027, "PBEsol": 0.027, "LAK": 0.027, "HSE06": 0.028}}, "structure_in_r²SCAN": {"conventional_cell": {"lengths_A": [12.2405, 12.2405, 12.2405], "angles_deg": [90.0, 90.0, 90.0]}, "primitive_vectors_A": [[0.0, 6.1203, 6.1203], [6.1203, 0.0, 6.1203], [6.1203, 6.1203, 0.0]], "fractional_sites": [["Hf", 0.446, 0.054, 0.054], ["Hf", 0.054, 0.446, 0.446], ["Hf", 0.054, 0.446, 0.054], ["Hf", 0.446, 0.054, 0.446], ["Hf", 0.054, 0.054, 0.446], ["Hf", 0.446, 0.446, 0.054], ["Hf", 0.804, 0.196, 0.804], ["Hf", 0.196, 0.804, 0.196], ["Hf", 0.196, 0.804, 0.804], ["Hf", 0.804, 0.196, 0.196], ["Hf", 0.196, 0.196, 0.804], ["Hf", 0.804, 0.804, 0.196], ["Au", 0.8386, 0.8386, 0.8386], ["Au", 0.8386, 0.8386, 0.4843], ["Au", 0.8386, 0.4843, 0.8386], ["Au", 0.4843, 0.8386, 0.8386], ["Au", 0.4114, 0.4114, 0.7657], ["Au", 0.4114, 0.4114, 0.4114], ["Au", 0.4114, 0.7657, 0.4114], ["Au", 0.7657, 0.4114, 0.4114], ["Al", 0.625, 0.625, 0.625], ["Al", 0.625, 0.625, 0.125], ["Al", 0.625, 0.125, 0.625], ["Al", 0.125, 0.625, 0.625]]}, "notes_on_the_results": {"doubts": ["In HSE06 the program warned of a possible lower state, with a gap or unpaired spins, though true metals can get that warning too. None was searched for.", "In r²SCAN its bands' parts of the mean Hall coefficient for equal paths nearly cancel, so unequal scattering could change even its sign."]}, "run_times": ["relaxation of the crystal in our DFT code, with no result as it ran out of memory: 551 s on 32 vCPUs (Intel Xeon).", "r²SCAN relaxation of the crystal, with a search for lower electronic states, in our DFT code (24 atoms): 25 s on one H100.", "r²SCAN Fermi sheets at 295 K, with their orbits in a magnetic field, in our DFT code, in which at least one calculation stopped for want of memory: 278 s on 16 vCPUs (Intel Xeon).", "r²SCAN Fermi sheets at 295 K, with their orbits in a magnetic field, in our DFT code (24 atoms): 198 s on 16 vCPUs (AMD EPYC).", "r²SCAN Fermi sheets at 0 K, with their orbits in a magnetic field, in our DFT code, 2 runs (24 atoms): 29 to 151 s each on 16 vCPUs (AMD EPYC, Intel Xeon).", "PBEsol Fermi sheets at 295 K, with their orbits in a magnetic field, in our DFT code, in which at least one calculation stopped for want of memory: 209 s on 16 vCPUs (Intel Xeon).", "PBEsol Fermi sheets at 295 K, with their orbits in a magnetic field, in our DFT code (24 atoms): 380 s on 16 vCPUs (Intel Xeon).", "LAK Fermi sheets at 295 K, with their orbits in a magnetic field, in our DFT code, in which at least one calculation stopped for want of memory: 123 s on 16 vCPUs (Intel Xeon).", "LAK Fermi sheets at 295 K, with their orbits in a magnetic field, in our DFT code (24 atoms): 701 s on 16 vCPUs (Intel Xeon).", "HSE06 Fermi sheets at 295 K, with their orbits in a magnetic field, in our DFT code, in which at least one calculation stopped for want of memory: 380 s on 16 vCPUs (Intel Xeon).", "HSE06 Fermi sheets at 295 K, with their orbits in a magnetic field, in our DFT code (24 atoms): 173 s on 16 vCPUs (Intel Xeon).", "r²SCAN with spin–orbit coupling Fermi sheets at 295 K, with their orbits in a magnetic field, in our DFT code, in which at least one calculation stopped for want of memory: 1,707 s on 16 vCPUs (Intel Xeon).", "r²SCAN with spin–orbit coupling Fermi sheets at 295 K, with their orbits in a magnetic field, in our DFT code (24 atoms): 194 s on 16 vCPUs (AMD EPYC).", "r²SCAN Fermi sheets at 295 K, for the sum over their triangles, in our DFT code, in which at least one calculation stopped for want of memory, 2 runs: 120 to 179 s each on 16 vCPUs (AMD EPYC, Intel Xeon).", "r²SCAN Fermi sheets at 295 K, for the sum over their triangles, in our DFT code, 2 runs (24 atoms): 810 to 982 s each on 32 vCPUs (Intel Xeon).", "PBEsol Fermi sheets at 295 K, for the sum over their triangles, in our DFT code, in which at least one calculation stopped for want of memory: 236 s on 16 vCPUs (Intel Xeon).", "PBEsol Fermi sheets at 295 K, for the sum over their triangles, in our DFT code, in which at least one calculation stopped for want of memory: 170 s on 32 vCPUs (Intel Xeon).", "PBEsol Fermi sheets at 295 K, for the sum over their triangles, in our DFT code (24 atoms): 302 s on 32 vCPUs (AMD EPYC).", "LAK Fermi sheets at 295 K, for the sum over their triangles, in our DFT code, in which at least one calculation stopped for want of memory, 2 runs: 129 to 247 s each on 16 vCPUs (AMD EPYC, Intel Xeon).", "LAK Fermi sheets at 295 K, for the sum over their triangles, in our DFT code, 2 runs (24 atoms): 1,593 to 2,177 s each on 32 vCPUs (Intel Xeon).", "HSE06 Fermi sheets at 295 K, for the sum over their triangles, in our DFT code, in which at least one calculation stopped for want of memory, 2 runs: 249 to 498 s each on 16 vCPUs (AMD EPYC, Intel Xeon).", "HSE06 Fermi sheets at 295 K, for the sum over their triangles, in our DFT code, 2 runs (24 atoms): 776 to 1,041 s each on 32 vCPUs (AMD EPYC, Intel Xeon).", "r²SCAN with spin–orbit coupling Fermi sheets at 295 K, for the sum over their triangles, in our DFT code, in which at least one calculation stopped for want of memory, 2 runs: 510 to 807 s each on 16 vCPUs (AMD EPYC, Intel Xeon).", "r²SCAN with spin–orbit coupling Fermi sheets at 295 K, for the sum over their triangles, in our DFT code, in which at least one calculation stopped for want of memory, 2 runs: 328 to 372 s each on 32 vCPUs (AMD EPYC).", "r²SCAN with spin–orbit coupling Fermi sheets at 295 K, for the sum over their triangles, in our DFT code, 2 runs (24 atoms): 2,661 to 4,262 s each on 32 vCPUs (AMD EPYC)."]}